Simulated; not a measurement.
{"formula": "MgCuGa2", "space_group": "Cmcm", "property": "electric field gradients and quadrupole couplings", "method": {"name": "r²SCAN", "program": "dft", "known_error": "In our tests on 74 crystals, 83 quadrupole couplings of various elements lay typically 10% from the measured ones, and within 25% four times in five, though small ones can be far off."}, "notes": ["The gradients are for atoms at rest. Vzz is the tensor's principal value of largest size. A coupling is the size of eQVzz/h, for the isotope's tabulated quadrupole moment Q (Stone, IAEA, INDC(NDS)-0833, 2021)."], "caution": "Some of these results are doubtful; see the notes after them.", "values": {"sites": {"Mg": {"Vzz_1e21_V_per_m2": 1.15, "asymmetry": 0.95, "isotope": "25Mg", "quadrupole_coupling_size_MHz": 5.53, "highest_NQR_line_MHz": 1.47}, "Cu": {"Vzz_1e21_V_per_m2": -1.09, "asymmetry": 0.21, "Vzz_axis": "along a", "isotope": "63Cu", "quadrupole_coupling_size_MHz": 5.81, "highest_NQR_line_MHz": 2.93}, "Ga": {"Vzz_1e21_V_per_m2": -3.11, "asymmetry": 1.0, "isotope": "69Ga", "quadrupole_coupling_size_MHz": 12.9, "highest_NQR_line_MHz": 7.41}}}, "structure": {"cell": {"a": 4.058, "b": 9.305, "c": 6.741}, "sites": [["Mg", "4c", 0, 0.0727, 0.25], ["Cu", "4c", 0, 0.7866, 0.25], ["Ga", "8f", 0, 0.3635, 0.0544]], "relaxed_in": "r²SCAN", "starting_structure": "a calculated one from the Alexandria database"}, "ground_state": {"method": "r²SCAN", "program": "dft", "energy_above_hull_meV_per_atom": 0, "magnetic_order": "none"}, "notes_on_the_results": {"notes": ["By Löwdin's projections, Cu's d orbitals hold 9.72 electrons, and dxy + dx²−y² − (dxz + dyz)/2 − dz² is +0.01, with z along the axis of Vzz. These counts move charge from anions to cations, so they compare only between sites with like neighbours, and to about 0.03 electron. A positive imbalance makes Vzz more positive, but uneven p orbitals, which aren't counted, often outweigh it.", "At Mg and Ga, a coarser mesh of k-points may change the gradient by up to a quarter, or by 0.04 × 10²¹ V/m² where it is small.", "Where the asymmetry is near 1, Vzz's sign and axis say little."]}, "run_times": {"this_property": ["r²SCAN single point with electric field gradients, 2 runs (8 atoms): 12 s (1,470 k-points) and 19 s (3,240 k-points) on 16 vCPUs (AMD EPYC).", "r²SCAN single point (8 atoms, 800 k-points): 34 s on 4 vCPUs (AMD EPYC).", "Together these used 11 vCPU-minutes."]}}